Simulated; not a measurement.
{"formula": "Ba6RhN2", "space_group": "C2/m", "property": "Bader charges", "method": {"name": "r²SCAN+rVV10, with Bader's analysis of the density", "program": "our DFT code", "known_error": "In our tests on over 100 crystals, our DFT code's and VASP's mean charges of an element differed by 0.01 e in the median, and by about 0.3 e at most, in perchlorates, where our DFT code's match a calculation with all the electrons."}, "notes": ["Sites are numbered by element in the order of the structure's list, and are given only where an element's atoms differ by 0.05 e or more.", "A Bader charge is not an oxidation state: in a salt it's usually smaller, and in an alloy it also counts how the atoms share the space.", "Our own script averages the atoms' charges, and gives any maximum of the density on a bond between two like atoms of a non-metal or metalloid to those atoms."], "caution": "Some of these results are doubtful; see the notes after them.", "structure": {"cell": {"a": 18.526, "b": 4.113, "c": 9.268, "beta": 108.8}, "sites": [["Ba", "4i", 0.167, 0, 0.1363], ["Ba", "4i", 0.1746, 0, 0.5447], ["Ba", "4i", 0.4854, 0, 0.7572], ["Rh", "2a", 0, 0, 0], ["N", "4i", 0.3273, 0, 0.655]], "relaxed_in": "r²SCAN+rVV10", "starting_structure": "a calculated one from the Alexandria database"}, "values": {"mean_charges_e": null}, "ground_state": {"method": "r²SCAN+rVV10", "program": "our DFT code", "energy_above_hull_meV_per_atom": 18, "magnetic_order": "ferromagnetic", "kind_of_order_is_decided_in_this_method": false}, "notes_on_the_results": {"notes": ["A run for this analysis departs from the ground state's: a moment differs by 0.49 μB. So one of the two isn't converged, or they are in different states. For that reason its figures, which follow, don't count as the crystal's values.", "Bader charges, in e, as each element's mean: Ba +0.86, Rh −1.58 and N −1.80.", "Where an element's atoms differ, their charges by site are: Ba1 +0.81, Ba2 +1.02 and Ba3 +0.76.", "The atoms' regions have mean volumes, in Å³, of: Ba 42.9, Rh 36.0 and N 20.3.", "The remaining notes are on the crystal's structure and ground state.", "The magnetic order is undecided, since no order with opposed spins was tried. DFT often gives a metal weak moments that the real one lacks, so this one's may not be real."]}, "run_times": {"this_property": ["Our DFT code, r²SCAN+rVV10 single point with Bader charges, 2 runs (9 atoms, 288 k-points, spin-polarised): 2.4 to 2.8 min each on 16 vCPUs (AMD EPYC)."]}}